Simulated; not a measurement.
{"formula": "Y6As5Se", "space_group": "C2/m", "property": "relaxed structure and formation energy", "method": {"name": "r²SCAN", "program": "dft", "known_error": "On compounds other than oxides and halides in our tests, it missed measured formation enthalpies by 0.06 eV per atom and volumes by 1.6% on average. Its competing phases and elements may have used any of our builds. Put on one zero, their energies agreed within 0.13 meV per atom in nine of ten, but about one magnetic run in fifty ended in another state."}, "notes": ["A learned potential took the relaxation's first steps, and DFT finished it. No distortion of lower symmetry was looked for, except any that an order of spins or orbitals brings, so the crystal may be unstable against one.", "The hull is built from a list of measured and predicted phases of these elements, in the same method. Most of those were relaxed by a learned potential and then loosely by DFT, which in a few left the potential's cell as it was.", "In our tests the cohesive energies of 22 transition metals missed by 0.4 eV per atom on average, and a compound carries its elements' errors in proportion.", "The states at the Fermi level are averaged over about 0.1 eV.", "A label such as Y1 counts that element's sites, in the structure's order.", "The formation energy is relative to hcp Y (ferromagnetic in r²SCAN, unlike the real metal; the moments lower that metal by about 40 meV per Y atom), black As (not its usual form) and trigonal Se.", "Our list of phases has no other structure of this formula, so none was compared."], "structure": {"cell": {"a": 7.124, "b": 12.329, "c": 7.12, "beta": 109.53}, "sites": [["Y", "4i", 0.2451, 0, 0.7537], ["Y", "8j", 0.2458, 0.1697, 0.2465], ["As", "2a", 0, 0, 0], ["As", "4g", 0, 0.3351, 0], ["As", "4h", 0, 0.1669, 0.5], ["Se", "2d", 0, 0.5, 0.5]], "relaxed_in": "r²SCAN", "before_relaxation": {"source": "a calculated one from the Alexandria database", "space_group": "C2/m", "cell": {"a": 7.134, "b": 12.347, "c": 7.136, "beta": 109.45}, "sites": [["Y", "4i", 0.2454, 0, 0.7533], ["Y", "8j", 0.246, 0.1695, 0.2467], ["As", "2a", 0, 0, 0], ["As", "4g", 0, 0.335, 0], ["As", "4h", 0, 0.167, 0.5], ["Se", "2d", 0, 0.5, 0.5]]}}, "values": {"formation_energy_eV_per_atom": -1.903, "energy_above_hull_meV_per_atom": 0, "cohesive_energy_eV_per_atom": 5.37, "band_gap_eV": 0.0, "states_at_fermi_level_per_eV_per_atom": 0.17, "unenhanced_sommerfeld_coefficient_mJ_per_K2_per_mol_of_atoms": 0.39, "density_g_per_cm3": 5.56, "volume_Å3_per_atom": 24.56, "magnetic_order": "none", "dimensions_of_bonding": 3, "is_polar": false, "nearest_neighbours_Å": {"Y–As": 2.86, "Y–Se": 2.95}, "neighbours": {"Y1": "5 As (1 at 2.86, 2 at 2.89 and 2 at 2.90 Å) and 1 Se at 2.96 Å [YAs₅Se octahedron]", "Y2": "5 As (1 at 2.87, 2 at 2.90 and 2 at 2.91 Å) and 1 Se at 2.95 Å [YAs₅Se octahedron]", "As1": "6 Y (2 at 2.86 and 4 at 2.91 Å)", "As2": "6 Y (2 at 2.87, 2 at 2.89 and 2 at 2.91 Å)", "As3": "6 Y at 2.90 Å", "Se": "6 Y (4 at 2.95 and 2 at 2.96 Å)"}, "lowest_mixture_of_other_formulas": [{"formula": "Y5As4Se", "space_group": "Immm", "share_of_atoms": 0.833, "formation_energy_eV_per_atom": -1.909, "structure_is_from": "Alexandria"}, {"formula": "YAs", "space_group": "Fm-3m", "share_of_atoms": 0.167, "formation_energy_eV_per_atom": -1.816, "structure_is_from": "the Materials Project"}], "energy_above_that_mixture_meV_per_atom": -9}, "notes_on_the_results": {"notes": ["Through its 5 As and 1 Se, each Y shares edges with 12 Y, and corners with 6 Y (Y–As/Se–Y 178 to 180°).", "The relaxed crystal is itself among the listed phases, one from Alexandria.", "No lower state came from starting with parallel spins."]}, "run_times": {"relaxation_and_ground_state": ["The learned potential PET-MAD, first guess at the structure, which DFT may not use (12 atoms): 17 s on 4 vCPUs (AMD EPYC).", "r²SCAN single point, 2 runs (12 atoms): 15 s (5×5×5 k-mesh, light settings) and 18 s (32 k-points, spin-polarised) on 4 vCPUs (AMD EPYC).", "r²SCAN single point, 3 runs (12 atoms): from 11 s to 34 s (both of those: 5×5×5 k-mesh, spin-polarised, light settings) on 16 vCPUs, summing to 58 s.", "r²SCAN relaxation (12 atoms, 135 k-points, 4 steps): 12 s on 16 vCPUs (AMD EPYC).", "r²SCAN single point with band energies (12 atoms, 180 k-points, bands at 241 k-points): 20 s on 16 vCPUs (AMD EPYC).", "Together these used 27 vCPU-minutes."]}}